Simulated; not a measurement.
{"formula": "CaMoO4", "space_group": "I4_1/a", "property": "the optical frequencies, with the atoms that move in each", "method": {"name": "lattice dynamics at Γ, starting from the crystal as relaxed in rev-vdW-DF2", "program": "VASP 6.6.1", "run_in": "rev-vdW-DF2", "as_run": ["VASP calculated the vibrations at Γ from displacements in rev-vdW-DF2, for the relaxed crystal."], "in_general": "The harmonic frequencies at the zone centre of the primitive cell are calculated in the ground state's own method and magnetic order, for a metal or an insulator. They leave out the longitudinal shift, anharmonicity and the rest of the zone, so they can't show that a crystal is stable. Against 15 or more crystals' measurements, r²SCAN's and HSE06's highest frequency was typically 2 or 3% off, more if soft. Our DFT code gives the force constants, or VASP the forces on displaced atoms, from which our own scripts take them. The scripts impose the crystal's symmetry and the acoustic sum rule, and find the modes."}, "notes": ["VASP calculated the vibrations at Γ from displacements in rev-vdW-DF2, for the relaxed crystal."], "structure": {"origin_choice": 2, "cell": {"a": 5.23, "c": 11.395}, "sites": [["Ca", "4a", 0, 0.25, 0.125], ["Mo", "4b", 0, 0.25, 0.625], ["O", "16f", 0.1512, 0.0061, 0.7101]], "relaxed_in": "rev-vdW-DF2", "starting_structure": "a measured one from the Crystallography Open Database"}, "values": {"lowest_optical_vibration_at_Γ_in_cm⁻¹": 109, "highest_vibration_at_Γ_without_the_longitudinal_shift_in_cm⁻¹": 864}, "notes_on_the_results": {"notes": ["Optical vibrations at Γ in cm⁻¹, each with the element that has the largest share of its kinetic energy: 109 (73% Mo), 144 (×2, 61% Mo), 145 (×2, 95% O), 187 (63% Ca), 187 (×2, 85% Ca), 200 (×2, 76% Ca), 206 (100% O), 212 (92% Ca), 238 (79% O), 259 (100% O), 266 (×2, 88% O), 305 (×2, 86% O), 311 (100% O), 321 (95% O), 382 (96% O), 394 (×2, 94% O), 417 (100% O), 418 (96% O), 759 (83% O), 778 (×2, 78% O), 780 (×2, 80% O), 827 (78% O), 863 (100% O), 864 (100% O). In a polar crystal these are the transverse frequencies.", "Each element's frequency in cm⁻¹, if one of its atoms moved in every primitive cell, all in step, with the other atoms held, as a root mean square over sites and directions: Ca 194, Mo 383 and O 496. The root mean square of all the frequencies at Γ, with the three acoustic ones as zero, is 441 cm⁻¹."]}, "run_times": {"this_calculation": ["VASP, rev-vdW-DF2 forces in one displaced cell for Γ phonons, 14 runs (12 atoms, 75 k-points): 80 s to 3.9 min each on 16 vCPUs, summing to 31 min."]}}